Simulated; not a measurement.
{"formula": "TlSbH2F8", "space_group": "C2/m", "property": "electric field gradients and quadrupole couplings", "method": {"name": "r²SCAN+rVV10", "program": "dft", "known_error": "In our tests on 74 crystals, 83 quadrupole couplings of various elements lay typically 10% from the measured ones, and within 25% four times in five, though small ones can be far off."}, "notes": ["The gradients are for atoms at rest. Vzz is the tensor's principal value of largest size. A coupling is the size of eQVzz/h, for the isotope's tabulated quadrupole moment Q (Stone, IAEA, INDC(NDS)-0833, 2021). A site's number counts its element's sites in the structure's order.", "Spin–orbit coupling is left out, which can move the gradients at and beside Tl and Sb. In our tests it moved some heavy elements' by next to nothing, and Bi's in Bi₂Se₃ by over half.", "We haven't compared a gradient at Tl with measurement, so the known error doesn't cover it.", "Our tests had no ²H.", "The remaining notes are on the crystal's structure and ground state.", "Without spin–orbit coupling, the gap in r²SCAN+rVV10 of a halide of Tl or Pb is typically about 10% too narrow."], "caution": "Some of these results are doubtful; see the notes after them.", "structure": {"cell": {"a": 8.322, "b": 5.456, "c": 7.797, "beta": 101.18}, "sites": [["Tl", "2a", 0, 0, 0], ["Sb", "2c", 0, 0, 0.5], ["H", "4i", 0.3268, 0, 0.7628], ["F", "4i", 0.2323, 0, 0.5392], ["F", "4i", 0.3272, 0, 0.8842], ["F", "8j", 0.0102, 0.2399, 0.6773]], "relaxed_in": "r²SCAN+rVV10", "starting_structure": "a calculated one from the Alexandria database"}, "values": {"sites": {"Tl": {"Vzz_1e21_V_per_m2": -6.91, "asymmetry": 0.99}, "Sb": {"Vzz_1e21_V_per_m2": -2.88, "asymmetry": 0.28, "Vzz_axis": "at 46° to its shortest bond (to F)", "isotope": "121Sb", "quadrupole_coupling_size_MHz": 37.8, "highest_NQR_line_MHz": 11.2}, "H": {"Vzz_1e21_V_per_m2": 3.85, "asymmetry": 0.01, "isotope": "2H", "quadrupole_coupling_size_MHz": 0.266, "highest_NQR_line_MHz": 0.2}, "F1": {"Vzz_1e21_V_per_m2": 14.8, "asymmetry": 0.24}, "F2": {"Vzz_1e21_V_per_m2": 22.5, "asymmetry": 0.04}, "F3": {"Vzz_1e21_V_per_m2": 15.2, "asymmetry": 0.05}}}, "ground_state": {"method": "r²SCAN+rVV10", "program": "dft", "energy_above_hull_meV_per_atom": 43, "magnetic_order": "none"}, "notes_on_the_results": {"notes": ["By Löwdin's projections, Sb's p orbital along the axis of Vzz holds 0.50 electrons, and the two across it 0.49 each on average. These counts move charge from anions to cations, so they compare only between sites with like neighbours, and to about 0.03 electron. In our tests an imbalance of under 0.2 electron followed the gradient poorly.", "Where the asymmetry is near 1, Vzz's sign and axis say little.", "The remaining notes are on the crystal's structure and ground state.", "The crystal's relaxation began in space group P-1 with 12 atoms in the primitive cell, and ended within 0.03 Å of the higher symmetry of space group C2/m.", "The crystal's strongest bonds, judged by their lengths, formed layers before its relaxation, and now form a three-dimensional network."]}, "run_times": {"this_property": ["r²SCAN+rVV10 single point with electric field gradients (12 atoms, 256 k-points): 8 s on 16 vCPUs (Intel Xeon).", "r²SCAN+rVV10 single point (12 atoms, 256 k-points): 15 s on 16 vCPUs (Intel Xeon).", "Together these used 6.1 vCPU-minutes."]}}